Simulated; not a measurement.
{"formula": "Cd3ZnTe4", "space_group": "P-43m", "property": "core-level binding energy in X-ray photoemission", "of": {"line": "Te 3d5/2"}, "method": {"name": "HSE06 without the valence electrons' spin–orbit coupling, with a core electron taken out of one atom in a supercell of 32 atoms, and the valence electrons relaxed (ΔSCF)", "program": "dft", "known_error": "In our tests without moments, this calculation in HSE06 put 15 measured lines of elements past Ti too low by 0.4 to 2.8 eV, so only differences between one element's crystals should be set against measurements."}, "notes": ["The hole leaves the supercell charged. The DFT code adds 0.27 eV for its periodic images, with the electrons' permittivity of 7.6 that it gives in r²SCAN.", "Counted from the valence band's top, an energy tells as much of that top as of the atom's charge, and a spectrum that is counted from the Fermi level would lie higher.", "If the valence band's top is mainly of the p states of Te, spin–orbit coupling would raise it, and the energy with it, by tenths of an eV.", "The energies are the calculation's own, with no measured line to set their scale. In the supercell, the DFT code's search for a lower state of the electrons was off. Satellites, vibrations and surfaces are left out.", "The remaining notes are on the crystal's structure and ground state.", "The gap in r²SCAN+rVV10 is typically 20 to 30% too narrow, by our tests.", "With spin–orbit coupling a gap in r²SCAN+rVV10 is usually too narrow, so it needn't be nearer the real one than the gap without."], "structure": {"cell": {"a": 6.406}, "sites": [["Cd", "3c", 0, 0.5, 0.5], ["Zn", "1a", 0, 0, 0], ["Te", "4e", 0.2393, 0.2393, 0.2393]], "relaxed_in": "r²SCAN+rVV10", "starting_structure": "an ordered model of a disordered alloy, made by putting other elements into a structure from the Materials Project or the Crystallography Open Database and relaxing it with the learned potential PET-OMat"}, "values": {"binding_energy_from_the_valence_band_top_eV": 568.89, "counted_from": "the valence band's top"}, "ground_state": {"method": "r²SCAN+rVV10", "program": "dft", "energy_above_hull_meV_per_atom": 8, "magnetic_order": "none"}, "notes_on_the_results": {"notes": ["The same calculation in plain r²SCAN gives 571.83 eV. Part of that difference is the core's own, and alike in all of the element's crystals."]}, "run_times": {"this_property": ["HSE06 single point (8 atoms, 32 k-points): 15 s on 16 vCPUs (AMD EPYC).", "r²SCAN DFPT permittivity and Born charges with their ground state (8 atoms, 5×5×5 k-mesh, 7×7×7 k-mesh for the density and further k-points of its own for the field's response): 44 s on 16 vCPUs (AMD EPYC).", "pydefect, image-charge correction: 2 s on 4 vCPUs (AMD EPYC).", "HSE06 ΔSCF core-level binding energy from a ground state and a spin-polarised core-hole run (32 atoms, 2×2×2 k-mesh): 11 min on 32 vCPUs (AMD EPYC).", "r²SCAN+rVV10 single point (8 atoms, 32 k-points): 6 s on 4 vCPUs (AMD EPYC).", "r²SCAN single point (8 atoms, 32 k-points): 6 s on 4 vCPUs (AMD EPYC).", "r²SCAN ΔSCF core-level binding energy from a ground state and a spin-polarised core-hole run (32 atoms, 2×2×2 k-mesh): 41 s on 16 vCPUs (AMD EPYC).", "Together these used 6.5 vCPU-hours."]}}